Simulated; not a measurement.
{"material": "amorphous SiO₂/largely crystalline HfO₂ with an oxide layer of 50% Ho and 50% Lu", "family": "dipole layers between amorphous silica and largely crystalline hafnia", "design": {"dopant": "Lu", "codopant": "Ho", "share": 50}, "added_cations_1e14_per_cm2": {"Ho": 3.63, "Lu": 3.63}, "method": "Learned potentials made this structure. NEP89 quenched the two films, and PET-MAD relaxed them, and then, with every mass set to 25 u, melted the middle of the stack at 5000 K, held it at 3200 K for 4.5 ps, cooled it to 1400 K in 9 ps and then to 100 K, and relaxed it. r²SCAN in our DFT code at 500 eV (PAW, Γ point, dipole correction) then relaxed it for up to 12 steps, towards 0.12 eV/Å. Atoms tagged 0 stayed where the potentials put them, and those tagged 2 moved as one body. The undoped stacks' and crystalline oxides' values were calculated beforehand in our DFT code, with the same PAW files. A threshold shift is the vacuum step of a blank, which is the same stack with a layer of HfO₂, less this stack's. The learned potential is poor for open 4f shells, so it melted Y in place of Ho, and only the DFT relaxation tells the two apart. There Ho is trivalent, with its 4f electrons held in the core, so their levels are left out of the gap.", "check_against_measurements": "This method missed its check: for six elements, differences between mean shifts were 0.32 V off, where 0.25 was allowed and predicting no change gives 0.44. That supports a large change's direction, and not its size. The other quantities are unchecked. No measured shift was compared for Ho. No measured shift was compared for Lu.", "limits": "There is no silicon channel, gate metal or fixed charge, and the layer was put at the interface by hand. The potentials have no explicit long-range electrostatics. PET-MAD's energies favour large dipoles more than r²SCAN's do, so it probably exaggerates differences between layers. The slab's free faces can set its gap. The melt's height is fixed by an assumed volume for each oxide, which the added thickness mostly repeats.", "note": "This is one small glass. Its step scatters from glass to glass by 0.6 to 1.2 V, depending on the layer, so only the mean of many is a prediction. A state's shares are as our DFT code divides it among the atoms, and another division would give other shares.", "caution": "Some of these results are doubtful; see the notes after them.", "zero_of_the_shifts": "The blank only adds HfO₂ to HfO₂, which should shift nothing, yet its vacuum step lies 0.26 ± 0.05 V from that of the stack with no layer, for an unknown cause. So the zero of these shifts is unsure by about that much, and those from the blank were mostly more negative than the measured ones. This layer's mean shift is negative from the blank and positive from the stack with no layer, so the calculation doesn't show which way it moves a threshold.", "threshold_shift_of_all_cells_V": {"mean": -0.219, "standard_error": 0.072, "cells": 128, "mean_from_the_stack_with_no_layer": 0.046}, "r2SCAN": {"vacuum_step_hafnia_less_silica_eV": -2.176, "slab_gap_eV": 3.472, "highest_filled_state_shares": {"O": 0.9, "Si": 0.03, "Hf": 0.0, "Ho": 0.0, "Lu": 0.07}, "lowest_empty_state_shares": {"O": 0.4, "Si": 0.0, "Hf": 0.6, "Ho": 0.0, "Lu": 0.0}, "threshold_shift_V": 0.568, "largest_force_left_eV_per_angstrom": 0.084, "dopants": {"Ho": {"effective_coordination_number": 5.09, "oxygen_bond_angstrom": 2.24, "share_of_its_oxygens_on_Si": 0.55, "share_of_its_oxygens_on_Hf": 0.45}, "Lu": {"effective_coordination_number": 5.26, "oxygen_bond_angstrom": 2.191, "share_of_its_oxygens_on_Si": 0.6, "share_of_its_oxygens_on_Hf": 0.55}}, "Si_O_Si_bridges": 37, "oxygens_on_one_Si": 22, "O_O_bonds": 0}, "structure_from_the_learned_potentials": {"cell_angstrom": [10.5, 10.5, 29.0], "elements": "O O O Si O Si O Si O O O Si Si O Si O Si O O Si O O O Si Si O O O Si Si O Si O Si O Si O Si O Si O O Si O Si O O O O Si O O O O O O O O O O Si O Si O Si O O O O O Si O Hf Hf O Hf O O O O O O Hf O Hf Hf O Hf O Hf O O O O O Hf Hf Hf O O Hf O Hf O O O O Hf Hf O O O Hf O O O Hf O O Hf O O O Hf O O O O O O Hf O Hf O O O Hf O O Hf O O Hf O Ho Lu O O O O O Ho O Lu Ho O O O O O Lu Lu Ho O", "tags": "11101001101000111110100100000011100101010110010010110101001111001000111022211212212212111122111211121212112121212212112221222121211121221212122111111111111111111111", "positions_angstrom": [[0.835, 1.446, 9.258], [2.342, 9.791, 9.841], [4.802, 0.379, 10.007], [3.048, 6.274, 8.549], [5.58, 5.702, 9.861], [3.704, 4.766, 6.084], [3.866, 1.414, 7.594], [5.031, 0.054, 11.631], [10.445, 1.115, 16.216], [5.513, 8.206, 5.469], [3.908, 4.42, 11.916], [8.765, 9.824, 6.402], [5.03, 0.634, 8.411], [2.208, 0.648, 5.645], [10.305, 2.046, 14.792], [1.479, 5.154, 12.476], [5.667, 7.09, 9.109], [6.45, 7.105, 12.308], [8.361, 1.659, 9.972], [8.962, 6.721, 6.593], [10.097, 2.825, 11.347], [8.94, 5.704, 7.872], [10.147, 10.12, 5.557], [9.996, 8.724, 14.467], [7.987, 1.631, 8.388], [7.657, 6.452, 5.622], [0.04, 3.918, 9.03], [5.44, 9.821, 7.519], [5.764, 9.775, 5.912], [8.961, 4.293, 8.669], [8.601, 8.206, 11.328], [6.99, 8.358, 11.457], [8.705, 1.604, 14.552], [3.611, 1.467, 5.994], [2.461, 5.691, 5.481], [2.475, 4.778, 11.286], [8.666, 0.412, 7.591], [5.979, 4.812, 15.313], [1.766, 6.825, 7.727], [0.989, 10.32, 9.231], [6.324, 6.992, 7.666], [8.192, 4.3, 10.102], [2.438, 8.728, 15.842], [6.371, 1.542, 8.461], [6.106, 6.777, 6.061], [8.106, 9.277, 17.823], [8.414, 3.063, 7.739], [5.112, 5.533, 5.658], [10.256, 9.812, 10.191], [1.471, 6.856, 6.118], [6.353, 8.269, 9.942], [10.152, 3.675, 15.067], [4.819, 0.511, 5.317], [9.534, 7.152, 14.587], [8.879, 8.308, 6.998], [6.543, 9.889, 11.899], [3.632, 4.993, 7.704], [3.628, 3.132, 5.671], [2.592, 5.947, 10.099], [6.119, 6.441, 15.332], [10.09, 8.824, 11.495], [7.475, 3.136, 12.17], [1.202, 9.896, 6.064], [1.726, 8.403, 5.584], [8.517, 2.915, 10.988], [1.096, 9.805, 7.668], [4.09, 7.516, 8.747], [7.354, 10.024, 5.585], [4.84, 4.824, 16.529], [8.79, 9.405, 15.345], [0.634, 2.816, 10.064], [10.402, 6.494, 5.851], [4.281, 9.33, 23.249], [9.537, 9.325, 23.261], [5.427, 0.577, 23.683], [2.516, 9.24, 19.202], [7.24, 3.984, 19.962], [0.501, 2.325, 21.864], [3.231, 10.129, 15.838], [5.753, 5.829, 21.864], [5.423, 4.08, 23.678], [4.092, 2.163, 17.929], [4.277, 5.826, 23.248], [8.283, 2.325, 21.678], [6.168, 9.219, 18.77], [1.618, 0.577, 22.146], [1.109, 1.849, 13.89], [0.748, 5.724, 18.701], [3.219, 7.425, 15.219], [4.442, 6.93, 16.768], [0.504, 9.326, 21.866], [8.278, 5.828, 21.677], [5.779, 8.51, 16.861], [9.862, 7.034, 19.414], [7.223, 3.851, 15.65], [1.613, 7.576, 22.142], [4.732, 0.706, 16.63], [8.165, 5.822, 19.497], [7.209, 7.734, 19.96], [2.987, 0.582, 23.622], [0.374, 1.2, 18.184], [0.18, 7.571, 23.676], [3.022, 2.617, 19.572], [5.423, 7.577, 23.68], [2.444, 4.237, 14.97], [4.287, 10.004, 18.642], [8.241, 0.577, 23.64], [3.716, 5.76, 19.73], [4.278, 2.326, 23.251], [2.855, 5.475, 17.895], [3.026, 5.823, 21.659], [5.487, 4.168, 13.911], [1.614, 4.075, 22.144], [3.032, 9.338, 21.661], [6.342, 0.63, 15.31], [5.758, 9.33, 21.869], [7.8, 2.033, 19.45], [1.84, 4.306, 20.025], [2.984, 4.078, 23.617], [9.535, 2.322, 23.261], [0.498, 5.824, 21.861], [6.519, 0.741, 17.777], [8.238, 7.577, 23.634], [6.869, 4.077, 22.16], [0.18, 4.074, 23.679], [6.918, 0.355, 20.113], [3.031, 2.324, 21.66], [1.99, 0.775, 19.858], [2.984, 7.579, 23.612], [9.672, 4.496, 18.958], [3.163, 3.629, 16.646], [4.814, 7.179, 18.861], [9.532, 5.823, 23.26], [4.466, 3.993, 19.851], [8.237, 4.076, 23.634], [8.287, 9.334, 21.678], [8.076, 0.548, 16.329], [0.184, 0.574, 23.681], [0.679, 9.712, 18.418], [6.873, 0.578, 22.163], [2.635, 8.211, 17.419], [5.757, 2.327, 21.87], [6.868, 7.578, 22.161], [0.296, 5.65, 16.808], [0.76, 5.542, 14.496], [6.606, 2.22, 13.884], [7.857, 6.012, 17.534], [8.686, 2.212, 17.615], [9.542, 0.976, 19.653], [4.942, 1.429, 12.555], [2.018, 7.374, 19.952], [3.101, 2.704, 13.436], [0.866, 7.862, 11.571], [7.747, 7.626, 16.128], [6.038, 5.064, 11.817], [2.053, 3.328, 10.634], [0.95, 8.809, 15.224], [4.102, 2.248, 15.412], [10.037, 9.465, 13.032], [3.977, 9.445, 12.11], [2.802, 8.233, 10.972], [9.024, 4.251, 16.811], [9.29, 9.143, 19.664], [1.633, 2.784, 17.917]]}, "structure_after_r2SCAN": {"cell_angstrom": [10.5, 10.5, 29.0], "elements": "O O O Si O Si O Si O O O Si Si O Si O Si O O Si O O O Si Si O O O Si Si O Si O Si O Si O Si O Si O O Si O Si O O O O Si O O O O O O O O O O Si O Si O Si O O O O O Si O Hf Hf O Hf O O O O O O Hf O Hf Hf O Hf O Hf O O O O O Hf Hf Hf O O Hf O Hf O O O O Hf Hf O O O Hf O O O Hf O O Hf O O O Hf O O O O O O Hf O Hf O O O Hf O O Hf O O Hf O Ho Lu O O O O O Ho O Lu Ho O O O O O Lu Lu Ho O", "tags": "11101001101000111110100100000011100101010110010010110101001111001000111022211212212212111122111211121212112121212212112221222121211121221212122111111111111111111111", "positions_angstrom": [[0.855, 1.469, 9.171], [2.414, 9.902, 9.832], [4.887, 0.304, 10.006], [3.048, 6.274, 8.549], [5.593, 5.662, 9.832], [3.704, 4.766, 6.084], [3.866, 1.414, 7.594], [5.189, -0.048, 11.604], [10.954, 0.958, 15.966], [5.513, 8.206, 5.469], [4.104, 4.24, 11.81], [8.765, 9.824, 6.402], [5.03, 0.634, 8.411], [2.208, 0.648, 5.645], [10.72, 1.921, 14.58], [1.736, 5.093, 12.437], [5.674, 7.056, 9.104], [6.64, 6.956, 12.245], [8.409, 1.634, 9.957], [8.962, 6.721, 6.593], [10.214, 2.789, 11.318], [8.94, 5.704, 7.872], [10.147, 10.12, 5.557], [10.429, 8.562, 14.336], [7.987, 1.631, 8.388], [7.657, 6.452, 5.622], [0.04, 3.918, 9.03], [5.44, 9.821, 7.519], [5.764, 9.775, 5.912], [8.961, 4.293, 8.669], [8.728, 8.134, 11.252], [7.119, 8.247, 11.415], [9.105, 1.492, 14.406], [3.611, 1.467, 5.994], [2.461, 5.691, 5.481], [2.67, 4.684, 11.217], [8.666, 0.412, 7.591], [6.404, 4.715, 15.186], [1.766, 6.825, 7.727], [1.039, 10.355, 9.203], [6.324, 6.992, 7.666], [8.223, 4.267, 10.129], [2.922, 8.6, 15.618], [6.371, 1.542, 8.461], [6.106, 6.777, 6.061], [8.417, 9.112, 17.721], [8.414, 3.063, 7.739], [5.112, 5.533, 5.658], [10.317, 9.824, 10.15], [1.471, 6.856, 6.118], [6.39, 8.212, 9.941], [10.577, 3.54, 14.912], [4.819, 0.511, 5.317], [9.941, 7.005, 14.491], [8.879, 8.308, 6.998], [6.68, 9.769, 11.886], [3.632, 4.993, 7.704], [3.628, 3.132, 5.671], [2.7, 5.899, 10.095], [6.572, 6.335, 15.233], [10.223, 8.742, 11.37], [7.638, 3.049, 12.185], [1.202, 9.896, 6.064], [1.726, 8.403, 5.584], [8.636, 2.862, 10.976], [1.096, 9.805, 7.668], [4.09, 7.516, 8.747], [7.354, 10.024, 5.585], [5.291, 4.706, 16.419], [9.339, 9.266, 15.332], [0.712, 2.82, 10.007], [10.402, 6.494, 5.851], [4.751, 9.094, 23.058], [10.008, 9.089, 23.071], [5.898, 0.341, 23.492], [2.937, 9.057, 18.995], [7.71, 3.763, 19.76], [0.971, 2.089, 21.674], [3.684, 10.014, 15.676], [6.223, 5.593, 21.674], [5.894, 3.844, 23.488], [4.516, 1.934, 17.764], [4.747, 5.591, 23.058], [8.754, 2.089, 21.488], [6.551, 8.901, 18.714], [2.089, 0.341, 21.956], [1.475, 1.733, 13.616], [1.209, 5.576, 18.553], [3.736, 7.308, 15.02], [4.869, 6.804, 16.602], [0.974, 9.091, 21.675], [8.749, 5.593, 21.487], [6.158, 8.42, 16.74], [10.31, 6.877, 19.267], [7.627, 3.721, 15.511], [2.084, 7.34, 21.952], [5.24, 0.507, 16.503], [8.646, 5.606, 19.335], [7.639, 7.471, 19.827], [3.458, 0.346, 23.431], [0.792, 1.052, 17.955], [0.651, 7.336, 23.486], [3.458, 2.386, 19.391], [5.893, 7.342, 23.489], [2.837, 4.033, 14.886], [4.742, 9.842, 18.522], [8.712, 0.342, 23.449], [4.17, 5.545, 19.545], [4.748, 2.091, 23.06], [3.303, 5.323, 17.718], [3.496, 5.588, 21.469], [5.8, 4.122, 13.817], [2.085, 3.839, 21.953], [3.502, 9.102, 21.471], [6.816, 0.352, 15.174], [6.229, 9.094, 21.679], [8.201, 1.798, 19.187], [2.305, 4.102, 19.841], [3.454, 3.842, 23.427], [10.006, 2.087, 23.07], [0.969, 5.588, 21.67], [7.073, 0.932, 17.591], [8.708, 7.342, 23.444], [7.339, 3.842, 21.97], [0.65, 3.838, 23.488], [7.342, 0.085, 19.904], [3.501, 2.089, 21.47], [2.42, 0.555, 19.7], [3.454, 7.343, 23.421], [10.154, 4.333, 18.797], [3.672, 3.45, 16.506], [5.249, 7.046, 18.732], [10.003, 5.587, 23.069], [4.901, 3.779, 19.646], [8.708, 3.84, 23.444], [8.758, 9.099, 21.488], [8.569, 0.46, 16.138], [0.655, 0.338, 23.491], [1.1, 9.543, 18.205], [7.343, 0.342, 21.973], [3.078, 8.07, 17.203], [6.228, 2.091, 21.68], [7.338, 7.342, 21.97], [0.719, 5.526, 16.677], [1.163, 5.404, 14.439], [6.815, 2.078, 13.859], [8.31, 5.868, 17.386], [9.326, 2.071, 17.446], [9.942, 0.735, 19.426], [5.177, 1.335, 12.512], [2.477, 7.171, 19.757], [3.451, 2.588, 13.304], [0.978, 7.761, 11.309], [8.184, 7.522, 16.034], [6.231, 4.942, 11.702], [2.16, 3.304, 10.508], [1.452, 8.614, 14.951], [4.685, 2.1, 15.254], [10.307, 9.33, 12.926], [4.098, 9.391, 12.111], [2.936, 8.268, 10.846], [9.462, 4.11, 16.649], [9.713, 8.984, 19.456], [2.097, 2.601, 17.743]]}, "notes_on_the_results": {"known_limit": "Where our DFT code holds a lanthanide's 4f shell in the core, it uses pslibrary's PAW files with an added f projector. That projector was set by agreement with VASP, so a repeat in VASP isn't wholly independent. "}, "run_times": ["melt and quench of 2 cells with the learned potential PET-MAD, 64 runs (164 atoms): 3,390 to 8,119 s each on 4 vCPUs (AMD EPYC).", "r²SCAN relaxation in our DFT code, 128 runs (164 atoms): 139 to 1,400 s each on 16 vCPUs (AMD EPYC, Intel Xeon).", "HSE06 single point in our DFT code, 4 runs (164 atoms): 642 to 1,086 s each on 16 vCPUs (AMD EPYC, Intel Xeon)."]}